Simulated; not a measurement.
{"title": "On Co(0001) with an adatom, one Co atom takes 2 PF₃", "sort": "ligands on a metal's adatom", "process": "A model of a step in thermal atomic layer etching. Materials and reagents are varied systematically, so this pair needn't be a known or workable etch.", "surface": "Co(0001) with an adatom. The reacting atom is the added Co. It starts with 3 Co as neighbours.", "notation": "Each energy is that of its equation's right side less the left, so it's negative where energy is released. What isn't in square brackets is a gas.", "series": [{"series": "On metals with an adatom, a metal atom takes 2 PF₃", "what_changes": "the surface", "here": "Co(0001) with an adatom"}, {"series": "On Co(0001) with an adatom, one Co atom takes one PF₃ after another", "what_changes": "their number", "here": 2}], "method": {"slab": "The slab was cut from the crystal at r²SCAN+rVV10's lattice, with 3 atomic layers, of which the lowest is held at the bulk's places. One further atom sits where the crystal would go on. For this record DFT relaxed all but the 25 held atoms of the slab's 76 (Co₇₆), in a periodic cell of 12.32 by 12.32 Å at 60° (1.31 nm²) that is 25 Å high.", "dft": "Plane-wave PAW DFT in our DFT code, with a cutoff of 570 eV (around which the plane waves fade out), a 3×3 mesh of k-points centred on Γ, Gaussian smearing of 0.1 eV and a dipole correction. Each gas is one molecule in a box, at the same cutoff. Structures were converged on r²SCAN+rVV10's own forces, to 0.03 eV/Å unless a doubt says otherwise, by our optimiser, in which a learned potential only chooses the next point. Each energy is then a single point with a search for lower electronic states, magnetic ones included. That search keeps the metal's magnetic order.", "search": "Each changed surface was searched with the potential PET-MAD-S 1.6, learned from r²SCAN without spin, with D3(BJ) added, in 144 to 192 relaxations from random starts, short hot dynamics and ligands placed anew. The lowest forms were then annealed and ranked again by a second learned potential, for further starts. Only forms in which every ligand is whole and bonded to the reacting atom, and no other metal atom has moved by over 1.6 Å, were counted. Each ligand also had to be no more than 0.3 Å further from the adatom than from the terrace. Molecules' shapes and spins were searched with the learned potential OrbMol-v2. DFT relaxed the lowest one or few of each, and its own lowest is given. A lower form may exist.", "crystal": "The bulk crystal is Co in the space group P6_3/mmc, relaxed in r²SCAN+rVV10, with a 22×22×12 mesh of k-points."}, "known_errors": ["This sort of step hasn't been checked against measurements on surfaces.", "A search with twice the effort and another seed led DFT to a form of one of the changed surfaces over 0.1 eV lower in 11 of 46 repeated cases (by up to 1.33 eV). Those repeats were made without any deeper search. On halides, slabs with 1.5 to 2.1 times the atoms changed 12 cases' energies by 0.076 eV on average (2.1% of their mean size), and by at most 0.22. VASP, on the same structures and where it found the same total moments, changed 26 cases' energies by 0.035 eV on average (1.3% of their mean size), and by at most 0.18. A finer k-mesh changed 24 cases' energies by 0.007 eV on average (0.2% of their mean size), and by at most 0.08.", "Molecules and crystals passed our check of the changes between like cases, against measured or tabulated enthalpies, which include the vibrations that these energies lack. r²SCAN+rVV10's mean errors, with their shares of the enthalpies' mean size, were 0.17 eV (5%) for 19 sublimations of halides, 0.10 eV (9%) for 13 gaseous dimers and adducts, 0.31 eV (33%) for 9 gas reactions that each exchange two to four F for Cl (half of it from InF₃ alone) and 0.33 eV (35%) for 4 reactions that form gaseous acetylacetonates. In the first two groups its values mostly lie above the enthalpies. On r²SCAN+rVV10's structures the four shares were 4, 8, 50 and 52% in HSE06-D3(BJ); 11, 10, 39 and 46% in rev-vdW-DF2; 43, 42, 41 and 53% in RPBE; 4, 5, 35 and 24% in ωB97M-V.", "Energies are electronic ones, extrapolated to no smearing, with no zero-point, thermal or entropy terms and no spin–orbit coupling. They hold for this slab and coverage, and the slab's size wasn't varied for this case.", "These are differences between minima. No barrier was calculated, nor any decomposition of the ligands, and each gas is the one written molecule, though some would condense or form larger ones."], "values": [{"quantity": "energy to take up the last ligand", "definition": "[the surface with 1 PF₃ on its Co atom] + PF₃ → [the surface with 2 PF₃ on its Co atom]", "eV": {"r²SCAN+rVV10": -1.62, "rev-vdW-DF2": -1.32, "RPBE": -0.59}}, {"quantity": "energy for the atom to leave with its ligands", "definition": "[the surface with 2 PF₃ on its Co atom] → [the surface without its Co atom] + Co(PF₃)₂", "eV": {"r²SCAN+rVV10": 3.98, "rev-vdW-DF2": 3.4, "RPBE": 2.15}, "agreement": "The 2 methods with dispersion agree on the sign, and span 0.58 eV, or 15% of r²SCAN+rVV10's value. RPBE, without dispersion, has the same sign as r²SCAN+rVV10."}, {"quantity": "energy of the whole removal from this site", "definition": "[the starting surface] + 2 PF₃ → [the surface without its Co atom] + Co(PF₃)₂", "eV": {"r²SCAN+rVV10": 1.09, "rev-vdW-DF2": 1.04, "RPBE": 0.94}, "agreement": "The 2 methods with dispersion agree on the sign, and span 0.05 eV, or 5% of r²SCAN+rVV10's value. RPBE, without dispersion, has the same sign as r²SCAN+rVV10."}, {"quantity": "energy of the whole removal from the bulk crystal", "definition": "[one Co atom's share of the bulk crystal] + 2 PF₃ → Co(PF₃)₂", "eV": {"r²SCAN+rVV10": 1.95, "rev-vdW-DF2": 2.12, "RPBE": 1.79}, "agreement": "The 2 methods with dispersion agree on the sign, and span 0.17 eV, or 9% of r²SCAN+rVV10's value. RPBE, without dispersion, has the same sign as r²SCAN+rVV10."}], "notes": ["In the search for the surface with 1 PF₃ on its Co atom, the learned potential met a form 1.11 eV below its own lowest, in which a ligand broke up or bonded to another atom than a metal's, and which DFT didn't calculate (DFT met a form 0.44 eV lower in which a ligand lay over 0.3 Å nearer to a terrace atom than to the reacting one). That form was passed over, so the state may be metastable.", "In the search for the surface with 2 PF₃ on its Co atom, the learned potential met a form 1.27 eV below its own lowest, in which a ligand broke up or bonded to another atom than a metal's, and which DFT didn't calculate (DFT met a form 0.17 eV lower in which a ligand was no longer bonded to the reacting atom). That form was passed over, so the state may be metastable."], "states": {"about": "All of these are r²SCAN+rVV10's, unless a key names another method. An atom's number is its place in the cell, and a bonded neighbour is any atom within about 1.3 times the sum of the covalent radii. Atoms' moments are Hirshfeld's. Where a molecule has no bound empty level, its LUMO is a state of its box. A d band's centre is taken from 10 eV below the Fermi level to 5 eV above. The dipole is the whole cell's, and is positive where its positive end is on top. Numbers differ from state to state. Positions are those of the reacting atom, its ligands and their bonded neighbours, or of the atoms around a vacancy, with the vacuum along +z.", "each": [{"state": "the starting surface", "formula": "Co₇₆", "bonded_neighbours_Å": {"Co76": "Co69 2.24, Co68 2.25, Co64 2.25"}, "bonds_that_tie_it_to_the_surface_Å": {"Co76": [2.24, 2.25, 2.25]}, "bader_charges_e": {"Co76": 0.11}, "moments_muB": {"cell": 134.24, "Co76": 2.3}, "work_function_eV": 4.73, "d_band_centres_from_the_fermi_level_eV": {"Co76": -2.08}, "cell's_moment_by_method_muB": {"r²SCAN+rVV10": 134.2, "rev-vdW-DF2": 128.9, "RPBE": 128.9}, "dipole_e_Å": 0.25, "positions_Å": "Co64 9.86 4.18 9.93; Co68 8.59 6.41 9.95; Co69 11.16 6.42 9.93; Co76 9.89 5.67 11.62"}, {"state": "the surface with 1 PF₃ on its Co atom", "formula": "Co₇₆PF₃", "other_starts_relaxed_by_dft_lie_higher_by_eV": [0.01], "bonded_neighbours_Å": {"Co76": "P77 2.14, Co70 2.29, Co65 2.33, Co69 2.34"}, "bonds_that_tie_it_to_the_surface_Å": {"Co76": [2.29, 2.33, 2.34]}, "ligands'_bonds_to_metal_atoms_Å": ["PF₃: P77–Co76 2.14"], "rise_from_its_starting_place_Å": 0.08, "bader_charges_e": {"Co76": 0.18, "P77": 2.41, "sum over the ligands": -0.06}, "moments_muB": {"cell": 133.45, "Co76": 1.83, "P77": -0.03}, "work_function_eV": 4.9, "d_band_centres_from_the_fermi_level_eV": {"Co76": -1.76}, "dipole_e_Å": 0.12}, {"state": "the surface with 2 PF₃ on its Co atom", "formula": "Co₇₆P₂F₆", "other_starts_relaxed_by_dft_lie_higher_by_eV": [0.0], "bonded_neighbours_Å": {"Co76": "P81 2.07, P77 2.09, Co69 2.26, Co68 2.32, Co64 2.42"}, "bonds_that_tie_it_to_the_surface_Å": {"Co76": [2.26, 2.32, 2.42]}, "ligands'_bonds_to_metal_atoms_Å": ["PF₃: P77–Co76 2.09", "PF₃: P81–Co76 2.07"], "rise_from_its_starting_place_Å": 0.11, "bader_charges_e": {"Co76": 0.01, "P77": 2.4, "P81": 2.41, "sum over the ligands": -0.18}, "moments_muB": {"cell": 132.28, "Co76": 1.1, "P77": -0.04, "P81": -0.05}, "work_function_eV": 5.21, "d_band_centres_from_the_fermi_level_eV": {"Co76": -1.67}, "cell's_moment_by_method_muB": {"r²SCAN+rVV10": 132.3, "rev-vdW-DF2": 127.4, "RPBE": 127.6}, "dipole_e_Å": -0.11, "positions_Å": "Co64 9.82 4.32 10.06; Co68 8.54 6.41 9.96; Co69 11.25 6.48 9.89; Co76 10.00 6.06 11.73; P77 11.40 6.90 13.04; F78 11.86 8.39 12.93; F79 12.82 6.25 13.16; F80 11.07 6.92 14.57; P81 8.66 5.26 13.09; F82 7.45 4.33 12.70; F83 7.85 6.25 13.99; F84 9.23 4.35 14.22"}, {"state": "PF₃", "formula": "PF₃", "bader_charges_e": {"P1": 2.46}}, {"state": "the surface without its Co atom", "formula": "Co₇₅", "moments_muB": {"cell": 129.37}, "work_function_eV": 5.03, "dipole_e_Å": -0.01}, {"state": "Co(PF₃)₂", "formula": "CoP₂F₆", "other_starts_relaxed_by_dft_lie_higher_by_eV": [0.57], "bonded_neighbours_Å": {"Co1": "P6 2.06, P2 2.06"}, "bader_charges_e": {"Co1": 0.23, "P2": 2.36, "P6": 2.36}, "moments_muB": {"molecule": 1.0, "Co1": 1.18}, "homo_lumo_gap_eV": {"r²SCAN+rVV10": 1.8}, "positions_Å": "Co1 7.47 8.08 9.20; P2 7.54 9.39 10.78; F3 6.36 10.37 11.11; F4 8.67 10.47 10.75; F5 7.82 8.86 12.23; P6 8.48 7.58 7.48; F7 9.21 6.20 7.37; F8 9.70 8.47 7.09; F9 7.79 7.58 6.07"}]}, "run_times": ["r²SCAN+rVV10 relaxation in our DFT code, with the learned potential PET-OMat choosing the steps, 2 runs (75 to 76 atoms): 1,879 to 3,106 s each on 32 vCPUs (AMD EPYC, Intel Xeon).", "r²SCAN+rVV10 single point in our DFT code, with a search for lower electronic states, 10 runs (75 to 84 atoms): 497 to 1,497 s each on 32 vCPUs (AMD EPYC, Intel Xeon).", "rev-vdW-DF2 single point in our DFT code, with a search for lower electronic states, 4 runs (75 to 84 atoms): 205 to 255 s each on 32 vCPUs (AMD EPYC, Intel Xeon).", "RPBE single point in our DFT code, with a search for lower electronic states, 4 runs (75 to 84 atoms): 174 to 315 s each on 32 vCPUs (AMD EPYC, Intel Xeon).", "search for low forms with the learned potential PET-MAD and D3(BJ), 3 runs (75 to 84 atoms): 1,083 to 1,932 s each on 16 vCPUs (AMD EPYC).", "r²SCAN+rVV10 relaxation in our DFT code, with the learned potential PET-MAD choosing the steps, 8 runs (80 to 84 atoms): 1,774 to 7,111 s each on 32 vCPUs (AMD EPYC, Intel Xeon).", "anneals by molecular dynamics, and relaxations with a learned potential, and not DFT, 3 runs (75 to 84 atoms): 81 to 137 s each on one shared H100.", "search for a molecule's low forms with the learned potential OrbMol-v2, 2 runs (5 to 9 atoms): 12 to 50 s each on 8 vCPUs (AMD EPYC).", "r²SCAN+rVV10 relaxation of a molecule in our DFT code, with the learned potential OrbMol-v2 choosing the steps, 3 runs (4 to 9 atoms): 17 to 611 s each on 16 vCPUs (AMD EPYC).", "r²SCAN+rVV10 single point of a molecule in our DFT code, with a search for lower electronic states (4 atoms): 38 s on 8 vCPUs (AMD EPYC).", "rev-vdW-DF2 single point of a molecule in our DFT code, with a search for lower electronic states (4 atoms): 18 s on 8 vCPUs (AMD EPYC).", "RPBE single point of a molecule in our DFT code, with a search for lower electronic states (4 atoms): 12 s on 8 vCPUs (AMD EPYC).", "r²SCAN+rVV10 single point of a molecule in our DFT code, with a search for lower electronic states, 2 runs (9 atoms): 61 to 280 s each on 16 vCPUs (AMD EPYC).", "rev-vdW-DF2 single point of a molecule in our DFT code, with a search for lower electronic states (9 atoms): 37 s on 16 vCPUs (AMD EPYC).", "RPBE single point of a molecule in our DFT code, with a search for lower electronic states (9 atoms): 44 s on 16 vCPUs (Intel Xeon).", "r²SCAN+rVV10 single point of the bulk crystal in our DFT code, with a search for lower electronic states (2 atoms): 6 s on 16 vCPUs (AMD EPYC).", "rev-vdW-DF2 single point of the bulk crystal in our DFT code, with a search for lower electronic states (2 atoms): 6 s on 16 vCPUs (AMD EPYC).", "RPBE single point of the bulk crystal in our DFT code, with a search for lower electronic states (2 atoms): 4 s on 16 vCPUs (AMD EPYC)."]}